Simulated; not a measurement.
{"film": "amorphous SiOCN with 11% H", "guest": "W", "charge": "0", "method": "Plane-wave PAW DFT in our DFT code, at Γ, in fixed periodic cells with one added atom of the guest. Many starts were proposed by a learned potential, and r²SCAN found every structure here, with a cutoff of 330 eV, coarse grids and a held total spin. Energies are single points at those structures, with a free spin and the program's search for lower electronic states, in r²SCAN, r²SCAN+rVV10 and PBEsol at 570 eV, and in HSE06 and DD-PBE0 at 510 eV. (The cutoffs are smooth, and the program's warnings quote their upper ends, 10% higher.) Another method may prefer another site, spin or path than r²SCAN's. DD-PBE0 is PBE0 with 1/ε∞ of exact exchange, here 0.36. A full shell with a wide gap was tested for a magnetic state only in r²SCAN. There is no spin–orbit coupling, and no thermal or zero-point term. A cell's highest filled and lowest empty Kohn–Sham levels are given where they lie at the guest, shifted for its images, which can put them outside the gap.", "cells": "The film is modelled by 5 periodic cells, with no surface, which were chosen from 12 for a low energy and a wide gap. Each was built from chosen groups, with no dangling bond, by Wooten, Winer and Weaire's bond switching on our own rough springs, at a chosen 2.25 g/cm³, so its chemistry is assumed, and a deposited film has more defects. The learned potential PET-MAD-S 1.6 then relaxed each, with or without a brief anneal, and kept whichever of 40 or more local disturbances lowered it, and r²SCAN+rVV10 relaxed it to zero stress. This record uses 3 of them.", "check_against_measurements": "This film and charge haven't been checked. In the method's main check, which it missed, singly charged ions' barriers in SiO₂ and As₂Se₃ were about a quarter too low. Six looser comparisons were from 56% too low to 31% too high, and four disputed or doubtful measurements were missed by factors of 2 to 9.", "known_errors": "Cells' barriers scatter by a median 21% of their mean. A missed chain leaves a barrier too high, and a missed site too low. Searched twice as hard from another seed, 11 barriers under 2.8 eV moved by a mean of 7% (37% at worst). Higher ones are usually too high: 11 moved by a mean of 12% (39% at worst), mostly downwards. The RPA, at r²SCAN's structures, differed from 113 full shells' barriers by a mean of 4%, and VASP's r²SCAN from 14 barriers by 1%. In cells four times as large, 9 barriers at charge +1 moved by a mean of 1.4%, and 3 other saddles weren't found again. Real films have rarer and deeper traps, and other defects, than a few small cells do.", "film_alone": {"atoms_in_a_cell": {"Si": 40, "O": 40, "N": 18, "C": 10, "H": 14}, "density_g_per_cm3": 2.35, "r²SCAN_permittivity_at_Γ_as_a_median_of_three_cells": {"static": 4.79, "optical": 2.75}, "gap_at_Γ_eV": {"r²SCAN": 4.75, "r²SCAN+rVV10": 4.66, "PBEsol": 4.15, "HSE06": 5.63, "DD-PBE0": 7.36}}, "definitions": "A cell's barrier is the highest top on the lowest chain of hops found that takes the guest from its lowest site to a site at least 10 Å away, and counts from the lowest site. The search, in r²SCAN, pulled the guest from the low sites in many directions, ran elastic bands between some of them, converged the saddles that mattered, and relaxed to both sides of each. The other methods were run only at the first site and r²SCAN's one or two highest tops, so they can miss their own highest. It's that atom's own barrier, with no field and no other defect. The charge is the whole cell's, and the barrier has no correction for its images. The film's strain energy is that of its atoms as they stand, with the guest taken away, over the untouched film. Its lasting change compares the last site with the first, each emptied and relaxed. Two of the film's atoms count as bonded up to 0.33 Å over their covalent radii's sum, unless both are Si, Ge, B or P and they share two or more N, O or C neighbours. A bond is listed as broken or made only if their distance also changes by over 0.5 Å, and a metal's contacts with metals, Si or Ge aren't listed.", "this_charge's_mean_energy_over_the_stablest_at_mid-gap_eV": {"r²SCAN": 0.0, "HSE06": 0.0}, "methods_spread_percent_of_r²SCAN's": 3, "methods_agree_on_the_cells'_order": true, "rates": {"about": "log₁₀ of the rate a second of such a move, from each method's mean barrier, with an assumed prefactor of 10¹³ a second, no field, and the film and the charge unchanged. An error of 0.2 eV is 1.5 powers of ten at 400 °C.", "100 °C": {"r²SCAN": -47.0, "r²SCAN+rVV10": -47.4, "PBEsol": -46.6, "HSE06": -47.1, "DD-PBE0": -48.3, "r²SCAN's_slowest_and_fastest_cells": [-51.8, -41.1]}, "400 °C": {"r²SCAN": -20.2, "r²SCAN+rVV10": -20.5, "PBEsol": -20.0, "HSE06": -20.3, "DD-PBE0": -21.0, "r²SCAN's_slowest_and_fastest_cells": [-22.9, -17.0]}}, "by_cell": {"cell 1": {"search": "10 paths that a learned potential proposed, 575 pulls (232 of them drawing together atoms of the film that had lost a bond) and 35 bands met 402 sites and 57 converged saddles, in 32,555 force calls, of which the last 4,056 gained little or nothing.", "r²SCAN": {"lowest_site": {"film's_bonds_changed": {"broken": {"Si–O": 1, "Si–N": 1, "Si–C": 1, "C–H": 1}, "made": {"Si–C": 1, "Si–H": 1}}, "neighbours_Å": "O 1.86, N 1.91, C 2.09, Si 2.44", "guest's_Bader_charge_e": 1.42, "cell's_moment_μB": 0.0, "guest's_Hirshfeld_moment_μB": 0.02, "highest_filled_level": {"over_the_film's_valence_edge_eV": 1.9, "share_on_the_guest": 0.62}, "lowest_empty_level": {"over_the_film's_valence_edge_eV": 3.35, "share_on_the_guest": 0.52}, "film's_strain_energy_eV": 9.27}, "highest_top": {"distance_from_the_lowest_site_Å": 7.0, "film's_bonds_changed_since_then": {"broken": {"Si–O": 1, "Si–N": 1, "Si–C": 1, "Si–H": 1, "N–H": 1, "C–H": 1}, "made": {"Si–N": 2, "Si–O": 1, "Si–C": 1, "C–H": 2}}, "neighbours_Å": "H 1.67, O 1.75, Si 2.35", "guest's_Bader_charge_e": 0.93, "cell's_moment_μB": 0.0, "guest's_Hirshfeld_moment_μB": 0.06, "lowest_empty_level": {"over_the_film's_valence_edge_eV": 2.0, "share_on_the_guest": 0.64}, "film's_strain_energy_eV": 11.03, "atoms_within_3.6_Å_of_the_guest_xyz": "H 0.51 -0.32 1.56; O 1.53 0.23 -0.81; Si -0.34 2.31 0.20; H -2.87 -0.25 -0.43; N -1.57 1.97 1.48; Si 3.17 0.65 -0.42; O -1.11 2.90 -1.11; N -0.69 -0.13 -3.48; O 3.47 -0.71 0.39; O 0.76 3.44 0.54"}, "hops": [{"top_eV": 3.37, "neighbours_at_the_top_Å": "O 1.77, Si 2.37", "next_site_eV": 2.25, "neighbours_there_Å": "H 1.66, O 1.86, N 2.08, Si 2.53", "guest_moves_Å": 3.7, "film's_largest_move_Å": 2.4, "lesser_sites_passed": 8}, {"top_eV": 3.72, "top_is": "the highest point of a pull or a band, as no saddle converged", "neighbours_at_the_top_Å": "H 1.74, O 1.99, N 2.10, Si 2.76", "next_site_eV": 1.27, "neighbours_there_Å": "H 1.71, N 1.73, O 2.30, Si 2.39, O 2.70", "guest_moves_Å": 2.8, "film's_largest_move_Å": 1.8, "lesser_sites_passed": 2}, {"top_eV": 3.17, "neighbours_at_the_top_Å": "H 1.72, H 1.81, N 1.95, O 2.31, O 2.73", "next_site_eV": 1.7, "guest_moves_Å": 1.0, "film's_largest_move_Å": 3.6, "lesser_sites_passed": 1}, {"top_eV": 3.35, "neighbours_at_the_top_Å": "H 1.72, H 1.87, N 1.88", "next_site_eV": 2.26, "neighbours_there_Å": "H 1.65, O 1.87, N 2.02, Si 2.44", "guest_moves_Å": 1.6, "film's_largest_move_Å": 2.8, "lesser_sites_passed": 1}, {"top_eV": 4.8, "neighbours_at_the_top_Å": "H 1.67, O 1.75, Si 2.35", "next_site_eV": 2.34, "neighbours_there_Å": "H 1.71, O 1.78, N 2.32, Si 2.36, O 2.37, N 2.47", "guest_moves_Å": 2.1, "film's_largest_move_Å": 3.4}, {"top_is": "the highest point of a pull or a band, as no saddle converged", "neighbours_at_the_top_Å": "H 1.75, O 2.00, N 2.21, N 2.33, Si 2.35, O 2.38", "next_site_eV": 0.8, "guest_moves_Å": 2.3, "film's_largest_move_Å": 2.7, "lesser_sites_passed": 1}], "film's_bonds_changed_at_the_end": {"broken": {"Si–N": 2, "Si–C": 1, "Si–H": 1, "N–H": 1, "C–H": 1}, "made": {"Si–N": 2, "Si–O": 1, "Si–C": 1, "C–H": 2}}, "lasting_change_in_the_film_eV": -3.64}}, "cell 2": {"search": "9 paths that a learned potential proposed, 565 pulls (213 of them drawing together atoms of the film that had lost a bond) and 23 bands met 291 sites and 51 converged saddles, in 25,078 force calls, of which the last 7,414 gained little or nothing.", "r²SCAN": {"lowest_site": {"film's_bonds_changed": {"broken": {"Si–N": 1, "C–H": 1}}, "neighbours_Å": "H 1.71, N 2.02, C 2.15, O 2.28, O 2.35, N 2.38, Si 2.38", "guest's_Bader_charge_e": 1.3, "cell's_moment_μB": 0, "highest_filled_level": {"over_the_film's_valence_edge_eV": 2.31, "share_on_the_guest": 0.6}, "lowest_empty_level": {"over_the_film's_valence_edge_eV": 3.87, "share_on_the_guest": 0.52}, "film's_strain_energy_eV": 8.22}, "highest_top": {"distance_from_the_lowest_site_Å": 6.9, "film's_bonds_changed_since_then": {"broken": {"Si–O": 1, "Si–C": 1}, "made": {"Si–N": 1, "C–H": 1}}, "guest's_Bader_charge_e": 0.46, "cell's_moment_μB": 0, "highest_filled_level": {"over_the_film's_valence_edge_eV": 1.64, "share_on_the_guest": 0.53}, "lowest_empty_level": {"over_the_film's_valence_edge_eV": 3.25, "share_on_the_guest": 0.21}, "film's_strain_energy_eV": 6.46}, "hops": [{"top_eV": 2.45, "top_is": "the highest point of a pull or a band, as no saddle converged", "neighbours_at_the_top_Å": "H 1.80, C 2.19, N 2.19, C 2.30, Si 2.31, C 2.51", "next_site_eV": 0.35, "guest_moves_Å": 3.9, "film's_largest_move_Å": 1.9, "lesser_sites_passed": 4}, {"top_eV": 4.0, "next_site_eV": 1.6, "neighbours_there_Å": "O 1.72, O 1.83, Si 2.33, Si 2.48", "guest_moves_Å": 4.7, "film's_largest_move_Å": 3.2, "lesser_sites_passed": 3}, {"top_eV": 3.75, "neighbours_at_the_top_Å": "O 1.71, Si 2.30, O 2.31, N 2.45, Si 2.46, O 2.73, Si 2.76", "next_site_eV": 1.08, "guest_moves_Å": 2.3, "film's_largest_move_Å": 1.3, "lesser_sites_passed": 2}, {"top_eV": 3.55, "next_site_eV": 2.38, "neighbours_there_Å": "O 1.70, O 1.87, O 2.26, Si 2.44", "guest_moves_Å": 1.5, "film's_largest_move_Å": 1.0}, {"top_eV": 3.03, "neighbours_at_the_top_Å": "O 1.73, O 1.89, Si 2.43", "next_site_eV": 2.14, "guest_moves_Å": 2.4, "film's_largest_move_Å": 2.0, "lesser_sites_passed": 2}, {"top_eV": 2.82, "top_is": "the highest point of a pull or a band, as no saddle converged", "neighbours_at_the_top_Å": "O 1.70, H 1.74, C 2.04", "next_site_eV": 2.53, "guest_moves_Å": 2.0, "film's_largest_move_Å": 2.6}], "film's_bonds_changed_at_the_end": {"broken": {"Si–O": 2, "C–H": 1}, "made": {"Si–Si": 1, "Si–N": 1, "C–H": 1}}, "lasting_change_in_the_film_eV": 4.66}}}, "doubts": ["Some of these results are doubtful; see the notes after them."], "notes_on_the_results": {"doubts": ["At the highest top in cell 1, the state in r²SCAN+rVV10, HSE06 and DD-PBE0 has a moment of about 2 μB, but the structure was found with 0.", "In cell 2 the guest leaves the film damaged, so a lower way probably exists, which may be a collective one.", "The search in cell 3 was still finding lower chains or sites near its end."]}, "run_times": ["further relaxations at one charge, in r²SCAN at the searches' cutoff, in our DFT code, 3 runs (123 atoms): 133 to 188 s each on one H100.", "a stretch of the search for hops, in r²SCAN at the searches' cutoff, in our DFT code, 11 runs (123 atoms): 487 to 4,276 s each on one H100.", "searches for saddles and their ends with a learned potential, and not DFT, 8 runs (123 atoms): 468 to 986 s each on one shared H100.", "saddles from proposed paths, in r²SCAN at the searches' cutoff, in our DFT code, 4 runs (123 atoms): 403 to 743 s each on one H100.", "bands that could complete a lower chain, in r²SCAN at the searches' cutoff, in our DFT code (123 atoms): 110 s on one H100.", "single points in r²SCAN, with the search for lower states, in our DFT code, 13 runs (122 to 123 atoms): 50 to 2,307 s each on 8 vCPUs (AMD EPYC 9755).", "single points in r²SCAN, then r²SCAN+rVV10, then PBEsol, with the search for lower states, in our DFT code, 7 runs (123 atoms): 259 to 738 s each on 8 vCPUs (AMD EPYC 9755).", "single points in HSE06, then DD-PBE0, with the search for lower states, in our DFT code, 7 runs (123 atoms): 49 to 87 s each on one H100.", "relaxations of the film with the guest taken out, in r²SCAN at the searches' cutoff, in our DFT code, 4 runs (122 atoms): 245 to 759 s each on 4 vCPUs (AMD EPYC 9755)."]}